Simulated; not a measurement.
{"formula": "ScAsO4", "space_group": "I4_1/amd", "property": "lattice thermal conductivity", "of": {"temperature_K": 600}, "method": {"name": "the phonons' Boltzmann equation with three-phonon, four-phonon and isotope scattering, and wave-like tunnelling between branches, on forces from r²SCAN", "program": "The DFT code, phono3py 4.13 and FourPhonon 1.3, with our own scripts for the force constants", "known_error": "In our test of r²SCAN near 300 K on 44 crystals that are bonded in three dimensions, it lay typically 13% above single crystals' measured values and 50% above polycrystals', and one in ten was off by a factor of 2."}, "notes": ["The crystal is taken as perfectly ordered, and any mixing of its elements on one kind of site, as in a solid solution, would usually lower the conductivity, and greatly if their masses differ widely.", "The conductivity is a mean over directions, for the perfect lattice as it is at 0 K, whether or not that survives to this temperature.", "The force constants were fitted to the forces in 76 randomly displaced supercells, with Born charges found by perturbation theory with r²SCAN.", "The strongest bonds set the cubic forces' share, which says little of a loosely held atom.", "The carriers' medians are weighted by the heat that each mode carries, and that of the free path needn't be the product of the other two. These medians follow whichever modes still carry the heat, so more scattering can raise them.", "Branches are counted from the lowest at each wavevector.", "The phonons' mesh has 686 wavevectors, and a listed mode's share of the heat is that of all its equivalent wavevectors together. The modes nearest Γ also stand for the longer waves that the mesh misses, so their shares, and those of the lowest frequencies, depend on the mesh.", "Tunnelling between branches is in the conductivity, and is left out of the shares of the heat and of the medians.", "The grains' walls are taken to scatter every phonon. The values by axis within one grain have the bulk crystal's tunnelling.", "Wavevectors q are in the reciprocal axes of the conventional cell.", "The remaining notes are on the crystal's structure and ground state.", "The gap in r²SCAN is typically 20 to 30% too narrow, by our tests."], "values": {"conductivity_W_per_m_K": 5.1, "conductivity_by_axis_W_per_m_K": {"a": 4.7, "b": 4.7, "c": 5.8}, "isotopically_pure_conductivity_W_per_m_K": 5.1, "conductivity_in_100_nm_grains_W_per_m_K": 4.3, "conductivity_by_axis_within_one_100_nm_grain_W_per_m_K": {"a": 4.0, "b": 4.0, "c": 4.9}, "frequency_below_which_heat_is_carried_in_100_nm_grains_cm-1": {"50%": 117, "90%": 308}, "percent_of_heat_by_the_lowest_three_branches_in_100_nm_grains": 55, "lattice_thermal_diffusivity_mm2_per_s": 1.6, "isochoric_heat_capacity_MJ_per_m3_K": 3.24, "heat_carriers": {"median_free_path_nm": 11, "median_speed_km_per_s": 3.7, "median_lifetime_ps": 2.2, "percent_of_heat_capacity_that_carries_half_the_heat": 1.6}, "frequency_below_which_heat_is_carried_cm-1": {"50%": 100, "90%": 288}, "percent_of_heat_by_frequency_cm-1": {"0 to 50": 17, "50 to 100": 33, "100 to 150": 17, "150 to 200": 12, "200 to 250": 7, "250 to 300": 5, "300 to 350": 3, "350 to 400": 1, "over 400": 5}, "percent_of_heat_by_branch": {"1": 30, "2": 18, "3": 14, "4": 5, "5": 2, "6": 3, "7 to 36": 28}, "modes_that_carry_the_most_heat": [{"branch": 1, "at": "q = (1/7, 0, 0)", "equivalent_wavevectors": 4, "frequency_cm-1": 20, "speed_km_per_s": 2.8, "lifetime_ps": 75, "percent_of_heat": 4.2}, {"branch": 3, "at": "q = (1/7, 0, 1/7)", "equivalent_wavevectors": 8, "frequency_cm-1": 87, "speed_km_per_s": 8.1, "lifetime_ps": 3.9, "percent_of_heat": 3.4}, {"branch": 1, "at": "q = (1/7, 0, 1/7)", "equivalent_wavevectors": 8, "frequency_cm-1": 40, "speed_km_per_s": 4.0, "lifetime_ps": 14, "percent_of_heat": 2.8}, {"branch": 2, "at": "q = (1/7, 0, 0)", "equivalent_wavevectors": 4, "frequency_cm-1": 31, "speed_km_per_s": 4.4, "lifetime_ps": 20, "percent_of_heat": 2.7}, {"branch": 3, "at": "q = (1/7, 0, 0)", "equivalent_wavevectors": 4, "frequency_cm-1": 55, "speed_km_per_s": 7.5, "lifetime_ps": 5.8, "percent_of_heat": 2.3}, {"branch": 3, "at": "q = (0, 0, 1/7)", "equivalent_wavevectors": 2, "frequency_cm-1": 71, "speed_km_per_s": 8.9, "lifetime_ps": 6.9, "percent_of_heat": 2.2}, {"branch": 3, "at": "q = (1/7, 1/7, 0)", "equivalent_wavevectors": 4, "frequency_cm-1": 67, "speed_km_per_s": 6.5, "lifetime_ps": 7.6, "percent_of_heat": 2.0}, {"branch": 1, "at": "q = (2/7, 1/7, 1/7)", "equivalent_wavevectors": 16, "frequency_cm-1": 67, "speed_km_per_s": 4.2, "lifetime_ps": 5.0, "percent_of_heat": 1.6}], "heat_capacity_weighted_anharmonic_linewidth_percent_of_frequency": 3.6, "cubic_forces_at_classical_thermal_displacements_percent_of_harmonic": 20, "four_phonon_percent_of_heat_carrying_phonons_scattering": 13, "tunnelling_percent_of_conductivity": 14}, "structure": {"origin_choice": 2, "cell": {"a": 6.725, "c": 6.119}, "sites": [["Sc", "4a", 0, 0.75, 0.125], ["As", "4b", 0, 0.25, 0.375], ["O", "16h", 0, 0.0631, 0.1918]], "relaxed_in": "r²SCAN", "starting_structure": "a calculated one from the Materials Project"}, "ground_state": {"method": "r²SCAN", "program": "dft", "energy_above_hull_meV_per_atom": 0, "magnetic_order": "none"}, "notes_on_the_results": {"notes": ["The conductivity would be 17% higher without four-phonon scattering, and unchanged in the relaxation-time approximation.", "Our own correction for the longest sound waves, which phono3py's mesh samples poorly, gives 10% of the conductivity.", "Tunnelling isn't calculated again for the mean values without four-phonon scattering, with one isotope of each element and in grains, but is held at 0.71 W/(m K).", "By the fitted force constants, the lowest optical mode at Γ is 97 cm⁻¹, moving the atoms mostly perpendicular to c, with 100% of its kinetic energy on O; and the lowest mode of the waves that double the cell, at the zone-boundary point q = (0, 0, 1), is 96 cm⁻¹, moving the atoms mostly perpendicular to c, with 47% of its kinetic energy on As, 27% on Sc and 27% on O.", "A separate calculation of its harmonic spectrum, by frozen waves, found no imaginary mode at its own wavevectors."]}, "run_times": {"this_property": ["Drawing of randomly displaced supercells: 1 s on 4 vCPUs (AMD EPYC).", "r²SCAN single point, 42 runs: from 12 s (48 atoms, 4 k-points) to 23 s (48 atoms, 9 k-points) on 4 vCPUs (AMD EPYC), summing to 12 min.", "r²SCAN single point, 38 runs: from 7 s (60 atoms, 2×2×2 k-mesh) to 15 s (60 atoms, 9 k-points) on 16 vCPUs (AMD EPYC), summing to 7.1 min.", "r²SCAN DFPT permittivity and Born charges with their ground state (12 atoms, 4×4×4 k-mesh, further k-points of its own for the field's response): 18 s on 4 vCPUs (AMD EPYC).", "phono3py and FourPhonon, phonon Boltzmann transport with three-phonon scattering and randomly sampled four-phonon processes, after a fit of force constants to given forces (12 atoms, 686 three-phonon q-points): 3.2 min on 16 vCPUs (AMD EPYC).", "Together these used 3.6 vCPU-hours."]}}